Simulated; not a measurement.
{"formula": "Au2Al", "space_group": "Pnma", "property": "orbital make-up of the electronic states", "method": {"name": "r²SCAN, with Löwdin's projections of the states", "program": "our DFT code", "known_error": "In our tests on 61 crystals, our DFT code and VASP agreed within 0.05 eV on a centre and 1 point on a share nine times in ten, but another choice of orbitals often changes a share by 10 to 60% of itself, and typically moves a centre by 0.1 eV, or by 0.3 for an early metal's d and 0.7 for a metal's p."}, "notes": ["Our DFT code projects the states on free atoms' orbitals, made orthogonal by Löwdin's method, and our own script averages over energy, so counts and shares are approximate.", "A shell's centre is the mean energy of the middle 80% of its filled states, over all its element's atoms, and its marks are the means around their 10% and 90% points. Its count includes its share of the bonds, so a formally empty shell has one too.", "Energies are from the Fermi level, and states are counted down to −12 eV, or −17 for Al 3p. A shell may have gaps between its marks, so its centre is a mean and needn't be a level. Weight in a distant band can pull a mark far out, and the centre too.", "Densities of states are of both spins, and are converged to about 5%, except beside narrow peaks and in dips. Those at the Fermi level are averaged over about 0.1 eV, so beside a steep edge they take in its tail.", "These states are calculated without spin–orbit coupling, which would split Au 5d.", "The remaining notes are on the crystal's structure and ground state.", "A crystal with this formula and space group has been made, but this one began from another, predicted structure, and needn't have the same arrangement of atoms."], "caution": "Some of these results are doubtful; see the notes after them.", "values": {"filled_shells": {"Au 5d": {"electrons_per_atom": 9.6, "centre_eV": -5.57, "lower_mark_eV": -7.3, "upper_mark_eV": -3.7}, "Al 3p": {"electrons_per_atom": 2.5, "centre_eV": -4.8, "lower_mark_eV": -8.6, "upper_mark_eV": -1.0}}, "states_at_the_fermi_level_per_eV_per_atom": 0.21, "mean_states_per_eV_per_atom_in_ranges_from_the_fermi_level": {"−1.5 to 0 eV": 0.25, "−0.3 to 0 eV": 0.21, "0 to 0.3 eV": 0.25, "0 to 1.5 eV": 0.31}, "shares_at_the_fermi_level_percent": {"Al 3p": 35, "Au 5d": 19, "the rest": 46}, "states_at_the_fermi_level_per_eV_per_atom_of_its_element": {"Au 5d": 0.06, "Al 3p": 0.22}}, "structure": {"cell": {"a": 5.571, "b": 4.433, "c": 8.081}, "sites": [["Au", "4c", 0.0153, 0.25, 0.2026], ["Au", "4c", 0.1722, 0.25, 0.5706], ["Al", "4c", 0.2027, 0.25, 0.8984]], "relaxed_in": "r²SCAN", "starting_structure": "a calculated one from the Alexandria database"}, "ground_state": {"method": "r²SCAN", "program": "our DFT code", "energy_above_hull_meV_per_atom": 54, "magnetic_order": "none"}, "notes_on_the_results": {"notes": ["Within 1.5 eV of the Fermi level the density of states, per eV and atom and averaged over about 0.1 eV, is highest (0.41) at +1.30 eV. Within 1.5 eV of the Fermi level it is lowest (0.20) at −0.35 eV.", "The rest of the states lies in shells that aren't named, such as most elements' outer s, or in no orbital, as between the atoms. At the Fermi level it is so large that the named shells are a poor description. Most metals' empty p shells aren't projected on, so their neighbours' counts and shares take in part of that weight.", "The remaining notes are on the crystal's structure and ground state.", "Another structure of this formula, one built by analogy in space group Cmc2_1, lies 51 meV per atom below the crystal.", "Another structure of this formula, one from the Materials Project in space group Pnnm, lies 45 meV per atom below the crystal."]}, "run_times": {"this_property": ["Our DFT code, r²SCAN single point with density of states (12 atoms, 280 k-points, 1,440-point k-mesh for the density of states): 36 s on 16 vCPUs (Intel Xeon)."]}}